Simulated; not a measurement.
{"formula": "VBO3", "space_group": "R-3c", "property": "infrared spectrum", "method": {"name": "PBEsol+U (U = 2.4 eV on V), from the harmonic vibrations at Γ and the Born charges", "program": "dft", "known_error": "In our tests of r²SCAN on 200 measured infrared and Raman lines of 41 crystals, half of the frequencies were within 1.6% and nine in ten within 7%, soft ones worst, but no intensity was compared with a measurement; none of those tests was in PBEsol+U."}, "notes": ["By symmetry, the optical modes are A1g + 4Eg, seen in Raman spectra alone; 3A2u + 5Eu, seen in infrared spectra alone; and 2A1u + 3A2g, seen in neither.", "The lines are at their harmonic, transverse frequencies. Stability away from Γ wasn't calculated. Only some are described one by one, mostly the strongest. Intensities are areas, averaged over directions and for a mole of the formula as it's written. A relative one has the largest as 100. Brackets give the direction of the field that is absorbed. Only the main shares of the kinetic energy are given. A line with no motion named may still stretch bonds.", "The remaining notes are on the crystal's structure and ground state.", "The measured crystal that matches it was made under high pressure, and may be only metastable at normal pressure.", "In our tests on oxides, the gap in r²SCAN with a U missed measured ones by 0.5 eV on average, and was about as often too wide as too narrow.", "r²SCAN+U can choose the wrong magnetic order, or give one to a crystal that really has none."], "structure": {"cell": {"a": 4.628, "c": 14.55}, "sites": [["V", "6b", 0, 0, 0], ["B", "6a", 0, 0, 0.25], ["O", "18e", 0.2976, 0, 0.25]], "relaxed_in": "r²SCAN+U (U = 1 eV on V)", "starting_structure": "a measured one from the Crystallography Open Database"}, "values": {"infrared_active_lines": 8, "strongest_line_cm-1": 1202, "its_intensity_km_per_mol": 2858, "total_intensity_km_per_mol": 5014, "highest_polar_longitudinal_frequency_cm-1": 1336, "lines": [{"frequency_cm-1": 240, "symmetry": "Eu (⊥ c)", "relative_intensity": 1, "raman_active": false, "kinetic_energy": "O 76%, V 24%", "motion": "turns BO₃ groups"}, {"frequency_cm-1": 293, "symmetry": "A2u (∥ c)", "relative_intensity": 7, "raman_active": false, "kinetic_energy": "O 59%, V 37%"}, {"frequency_cm-1": 437, "symmetry": "Eu (⊥ c)", "relative_intensity": 34, "raman_active": false, "kinetic_energy": "O 47%, V 45%", "motion": "stretches V–O"}, {"frequency_cm-1": 443, "symmetry": "A2u (∥ c)", "relative_intensity": 8, "raman_active": false, "kinetic_energy": "O 68%, V 16%, B 16%", "motion": "turns BO₃ groups"}, {"frequency_cm-1": 645, "symmetry": "Eu (⊥ c)", "relative_intensity": 9, "raman_active": false, "kinetic_energy": "O 92%", "motion": "bends BO₃ groups"}, {"frequency_cm-1": 667, "symmetry": "A2u (∥ c)", "relative_intensity": 16, "raman_active": false, "kinetic_energy": "B 71%, O 29%", "motion": "bends BO₃ groups"}, {"frequency_cm-1": 1202, "symmetry": "Eu (⊥ c)", "relative_intensity": 100, "raman_active": false, "kinetic_energy": "B 74%, O 25%", "motion": "stretches B–O antisymmetrically"}], "all_absorbing_lines_cm-1": [240, 293, 319, 437, 443, 645, 667, 1202], "their_relative_intensities": [1, 7, 1, 34, 8, 9, 16, 100]}, "ground_state": {"method": "r²SCAN+U", "program": "dft", "energy_above_hull_meV_per_atom": 0, "magnetic_order": "ferromagnetic"}, "notes_on_the_results": {"notes": ["Perturbation theory here doesn't take r²SCAN+U with spin, so the crystal was relaxed again in PBEsol+U, with a U of 2.4 eV on V. These results are for that crystal, and the structure that is given is the one from which it began. The new cell is 0.7% smaller, and its gap on the k-mesh is 1.18 eV.", "The Born charges, as means over directions and each element's atoms, are 3.64 for V, 2.37 for B and −2.00 for O."]}, "run_times": {"this_property": ["PBEsol+U single point, 5 runs (10 atoms, spin-polarised): from 2 s (4×4×4 k-mesh, light settings) to 6 s (100 k-points) on 4 vCPUs (AMD EPYC), summing to 18 s.", "PBEsol+U search for the lowest filling of the orbitals, 2 runs (10 atoms, 25 k-points, spin-polarised, light settings): 1 to 4 s each on 4 vCPUs (AMD EPYC).", "PBEsol+U relaxation (10 atoms, 100 k-points, spin-polarised, 4 steps): 14 s on 4 vCPUs (AMD EPYC).", "PBEsol+U single point with band energies, 3 runs (10 atoms, 448 k-points, spin-polarised): from 7 s (bands at 22 k-points) to 9 s (bands at 19 k-points) on 4 vCPUs (AMD EPYC), summing to 25 s.", "PBEsol+U DFPT Γ-point phonons, permittivity and Born charges with their ground state (10 atoms, 245 k-points, 384-point k-mesh for the field's response in a reduced basis, spin-polarised): 1.9 min on 16 vCPUs (AMD EPYC).", "Together these used 35 vCPU-minutes."]}}